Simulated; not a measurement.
{"formula": "FeSO4·H2O", "space_group": "C2/c", "property": "relaxed structure and ground state", "method": {"name": "r²SCAN+D4", "program": "dft", "in_general": "The crystal is relaxed with density functional theory in a plane-wave PAW code, using r²SCAN+D4, with spin. That is r²SCAN, a meta-GGA functional, with the D4 correction for dispersion forces. DFT starts from a learned potential's guess (PET-MAD or PET-OMat) where that lies near the starting structure, and from the starting structure too where the guess goes far. A few collinear magnetic orders are tried wherever a moment survives, and the relaxation keeps the starting symmetry unless such an order lowers it. All this is at 0 K, for perfectly ordered crystals, without zero-point energy, spin–orbit coupling or a Hubbard U. D4 adds an attraction between pairs of atoms, whose strength goes by their elements, their numbers of neighbours and their estimated charges, and a term for triples. For many elements the pairs' strength can change abruptly with the number of neighbours, which put steps of up to 40 meV per atom in the energies of their measured crystals as we scaled the cells. Such steps turned up with Be, Na, Mg, K, Ca, Cr, Mn, Fe, Co, Ni, Rb, Sr, Tc, Ru, Pd, In, Sn, Cs, Ba, Eu, Re, Os, Tl and Pb, though seldom with some of them. Smaller ones, of up to about 7 meV per atom, also turned up with some of the other elements, most often Mo and W."}, "notes": ["The dispersion term of r²SCAN+D4 can change abruptly with an atom's number of neighbours. As we scaled measured crystals' cells, this put steps of up to 39 meV per atom in the energies of some with Fe. We didn't check this crystal or its elements' references for such a step. One could make its cell and energy wrong."], "structure": {"cell": {"a": 6.99, "b": 7.569, "c": 7.551, "beta": 116.25}, "sites": [["Fe", "4c", 0.25, 0.25, 0], ["H", "8f", 0.0848, 0.0307, 0.706], ["S", "4e", 0, 0.4069, 0.25], ["O", "4e", 0, 0.8937, 0.25], ["O", "8f", 0.0143, 0.2972, 0.0962], ["O", "8f", 0.1925, 0.477, 0.8389]], "relaxed_in": "r²SCAN+D4", "starting_structure": "a measured one from the Crystallography Open Database", "before_relaxation": {"space_group": "C2/c", "cell": {"a": 7.116, "b": 7.518, "c": 7.599, "beta": 116.31}, "sites": [["Fe", "4c", 0.25, 0.25, 0], ["H", "8f", 0.0475, 0.0166, 0.6871], ["S", "4e", 0, 0.3962, 0.25], ["O", "4e", 0, 0.8989, 0.25], ["O", "8f", 0.0289, 0.2839, 0.1058], ["O", "8f", 0.1868, 0.4918, 0.8499]]}}, "values": {"volume_Å3_per_atom": 9.95, "density_g_per_cm3": 3.15, "formation_energy_eV_per_atom": -1.389, "band_gap_eV": 1.34, "least_direct_gap_eV": 1.34, "magnetic_order": "antiferromagnetic", "net_spin_moment_μB_per_formula_unit": 0.0, "largest_atomic_spin_moment_μB": 3.41}, "measured": ["Measured at 298 K: a = 7.116 Å, b = 7.518 Å, c = 7.599 Å and β = 116.31° (Kaduk, Acta Crystallographica B, 2002; COD 2103101). The relaxed volume is 1.7% smaller. In the measured cell, the relaxed fractional coordinates put every atom but H within 0.16 Å of its measured place, and every H within 0.27 Å. A measured place of H is often rough, above all where it was found with X-rays, which hardly see H and put it too near the atom that it is bonded to."], "notes_on_the_results": {"notes": ["Relaxed FeSO₄·H₂O: space group C2/c, 18 atoms in the primitive cell, 9.95 Å³ per atom, 3.15 g/cm³", "Neighbours: Fe has 6 O (2 at 2.04, 2 at 2.10 and 2 at 2.21 Å) [FeO₆ octahedron, angles 85 to 95°]. H has 1 O at 0.98 Å, and faces 1 O at 1.78 Å (O–H···O 155°). S has 4 O (2 at 1.47 and 2 at 1.49 Å). O1 has 2 H at 0.98 Å (109° apart) and 2 Fe at 2.21 Å (Fe–O–Fe 121°). O2 has 1 S at 1.47 Å and 1 Fe at 2.10 Å (S–O–Fe 135°). O3 has 1 S at 1.49 Å and 1 Fe at 2.04 Å (S–O–Fe 132°). The shortest Fe–Fe distance is 3.85 Å.", "DFT ends in this structure both from the starting structure and from a learned potential's guess.", "Formation energy: −1.389 eV per atom, from ferromagnetic bcc Fe (space group Im-3m), H₂ molecules, orthorhombic S₈ (space group Fddd) and O₂ molecules.", "Magnetism: antiferromagnetic, with no net moment. Spins are opposed in all of the Fe–Fe pairs at 3.85 Å and in all at 5.15 Å. The spins form alternating (100) layers, 3.1 Å apart. The moments within atomic spheres, whose radii are about 0.4 of each atom's shortest bond and so grow with it, are Fe ±3.41 μB.", "This is the lowest state found from ten collinear starts. On the structure relaxed from parallel spins, rougher runs with fewer k-points give the states these energies in meV per Fe, by the share of Fe–Fe pairs that are opposed: this order (all at 3.85 Å and all at 5.15 Å), −14.7; all at 3.85 Å and half at 5.15 Å, −11.0; half at 3.85 Å and all at 5.15 Å, −9.0; all at 3.85 Å and none at 5.15 Å, −8.9; parallel, 0. With the full k-points, and relaxed only where that promised a gain, this state lies 14.6 meV per Fe below parallel spins. Relaxing this order promised next to no gain, so its structure is the one to which the parallel start relaxed. The list leaves out further states, from −7.4 up.", "Band gap (r²SCAN+D4): 1.34 eV, direct. That is in the zone of the magnetic cell, which is twice as large as the crystal's primitive cell and folds its bands."]}, "run_times": {"this_calculation": ["r²SCAN+D4 single point, 9 runs: from 7 s (18 atoms, 48 k-points, spin-polarised, light settings) to 28 s (36 atoms, 18 k-points, spin-polarised, light settings) on 4 vCPUs (AMD EPYC), summing to 2.1 min.", "r²SCAN+D4 single point, 9 runs (spin-polarised): from 6 s (36 atoms, 24 k-points, light settings) to 25 s (18 atoms, 240 k-points) on 16 vCPUs (AMD EPYC), summing to 2.0 min.", "r²SCAN+D4 relaxation, 2 runs (18 atoms, spin-polarised): 12 s (48 k-points, 7 steps) and 12 s (32 k-points, 9 steps) on 16 vCPUs.", "r²SCAN+D4 single point with band energies, 2 runs (36 atoms, 120 k-points, spin-polarised): 14 s (bands at 18 k-points) and 30 s (bands at 75 k-points) on 16 vCPUs (AMD EPYC).", "Together these used 58 vCPU-minutes."]}}